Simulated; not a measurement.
{"formula": "InTaO4", "space_group": "Cmmm", "property": "phonon spectrum", "method": {"name": "harmonic phonons by finite displacements in r²SCAN", "program": "Our DFT code for the forces and phonopy 4.13 for the dynamical matrices, with our own scripts for the force constants, their interpolation and the sums", "known_error": "In our tests of r²SCAN, 11 of 136 crystals with a measured structure had an imaginary mode, and in 7 crystals whose lowest mode was at 20i to 73i cm⁻¹, VASP's lay within 9 cm⁻¹ of it. Those tests had phonopy's usual interpolation, and not this one, which hasn't been tested against measurement. It's least sure for the softest sound waves, which it can make too stiff or too soft, above all in layers, chains or molecules."}, "notes": ["The force constants are from frozen waves at 8 distinct wavevectors, on a superlattice that is at least 11 Å across.", "The LO–TO splitting is from Born charges and ε∞ found by perturbation theory in our DFT code with r²SCAN.", "The optical frequencies at Γ are without the shift of the longitudinal modes.", "The zone's boundary is listed only where a wave doubles the cell.", "A negative frequency is an imaginary one.", "Wavevectors q are in the reciprocal axes of the conventional cell.", "The values leave out spin–orbit coupling.", "The remaining notes are on the crystal's structure and ground state.", "In a wide-gap oxide of Ti, V, Nb, Ta, Mo or W, the gap in r²SCAN is typically 0 to 15% below the measured edge of absorption, by our tests."], "caution": "Some of these results are doubtful; see the notes after them.", "values": {"has_imaginary_modes": true, "most_imaginary_frequency_cm-1": -12, "most_imaginary_at": "q = (0, 0, 1/2)", "highest_frequency_cm-1": 828, "optical_frequencies_at_gamma_cm-1": [3, 120, 180, 230, 232, 260, 310, 399, 421, 482, 489, 489, 547, 632, 812], "highest_longitudinal_frequency_at_gamma_cm-1": 813, "frequencies_at_zone_boundary_cm-1": {"q = (0, 0, 1/2)": [-12, 121, 131, 175, 216, 271, 272, 274, 296, 323, 385, 480, 524, 530, 533, 618, 641, 773], "q = (1, 0, 0)": [-10, 56, 57, 95, 184, 208, 225, 263, 279, 339, 398, 422, 467, 495, 518, 529, 735, 821], "q = (1/2, 1/2, 0)": [-5, 116, 117, 143, 154, 202, 207, 232, 244, 352, 388, 421, 473, 474, 498, 650, 775, 797], "q = (1/2, 1/2, 1/2)": [14, 105, 122, 130, 155, 269, 279, 293, 295, 308, 408, 482, 507, 522, 593, 628, 644, 749], "q = (1, 0, 1/2)": [27, 98, 104, 143, 187, 242, 274, 275, 276, 304, 438, 477, 478, 522, 544, 553, 654, 789]}, "dispersion_cm-1": {"(ζ, 0, 0)": {"ζ = 0": [0, 0, 0, 3, 120, 180, 232, 253, 260, 384, 399, 421, 482, 489, 489, 632, 812, 813], "ζ = 1/4*": [20, 26, 73, 91, 136, 187, 237, 237, 250, 385, 390, 423, 481, 488, 493, 625, 804, 821], "ζ = 1/2*": [28, 46, 114, 149, 164, 196, 202, 243, 249, 368, 388, 423, 480, 489, 502, 604, 779, 828], "ζ = 3/4*": [18, 56, 106, 106, 181, 203, 215, 261, 265, 346, 394, 421, 473, 493, 513, 561, 747, 824], "ζ = 1": [-10, 56, 57, 95, 184, 208, 225, 263, 279, 339, 398, 422, 467, 495, 518, 529, 735, 821]}, "(0, ζ, 0)": {"ζ = 0": [0, 0, 0, 3, 120, 212, 230, 260, 310, 311, 399, 421, 482, 489, 547, 632, 664, 812], "ζ = 1/4*": [-31, 25, 38, 69, 134, 198, 232, 267, 308, 312, 398, 420, 473, 494, 544, 591, 698, 813], "ζ = 1/2*": [-42, 44, 69, 127, 160, 165, 235, 284, 294, 321, 396, 420, 462, 496, 538, 549, 725, 816], "ζ = 3/4*": [-30, 54, 89, 97, 172, 193, 231, 274, 286, 333, 396, 422, 462, 496, 525, 532, 734, 819], "ζ = 1": [-10, 56, 57, 95, 184, 208, 225, 263, 279, 339, 398, 422, 467, 495, 518, 529, 735, 821]}, "(0, 0, ζ)": {"ζ = 0": [0, 0, 0, 118, 120, 180, 230, 232, 310, 399, 421, 478, 489, 489, 547, 632, 668, 812], "ζ = 1/8*": [35, 55, 100, 136, 152, 183, 220, 227, 303, 392, 443, 464, 490, 501, 542, 630, 663, 810], "ζ = 1/4*": [57, 94, 175, 176, 185, 205, 213, 219, 296, 370, 431, 481, 508, 512, 528, 626, 652, 800], "ζ = 3/8*": [52, 113, 144, 188, 218, 228, 246, 260, 309, 333, 398, 491, 518, 523, 528, 622, 642, 783], "ζ = 1/2": [-12, 121, 131, 175, 216, 271, 272, 274, 296, 323, 385, 480, 524, 530, 533, 618, 641, 773]}}, "density_of_states": {"bin_width_cm-1": 50, "percent_of_modes": [2, 6, 10, 10, 10, 8, 7, 4, 6, 10, 9, 3, 5, 2, 2, 4, 2], "percent_imaginary": 0.2}, "mean_frequency_cm-1": null, "zero_point_energy_meV_per_atom": null, "vibrational_entropy_J_per_K_mol_atoms": null, "isochoric_heat_capacity_J_per_K_mol_atoms": null}, "measured": ["Measured on TaInO4 (P2/c): highest zone-centre phonon 829 cm⁻¹ (powder, Raman scattering)."], "structure": {"cell": {"a": 6.754, "b": 6.981, "c": 3.144}, "sites": [["In", "2a", 0, 0, 0], ["Ta", "2c", 0.5, 0, 0.5], ["O", "4h", 0.2104, 0, 0.5], ["O", "4i", 0, 0.3185, 0]], "relaxed_in": "r²SCAN", "starting_structure": "a calculated one from the Alexandria database"}, "ground_state": {"method": "r²SCAN", "program": "our DFT code", "energy_above_hull_meV_per_atom": 52, "magnetic_order": "none"}, "notes_on_the_results": {"notes": ["For the interpolation, each force constant, apart from the dipoles' part, which is summed by Ewald's method, is shared among its pair's periodic images, with weights that fall as the seventh power of their distance, and the shares are then adjusted to meet Born and Huang's conditions of rotational invariance and zero stress. That leaves the modes at the superlattice's own wavevectors as they were calculated.", "There are imaginary modes at 3 of the 8 wavevectors that were calculated. The lowest calculated mode is 12i cm⁻¹ at q = (0, 0, 1/2). It has 99% of its kinetic energy on Ta, and moves the atoms mostly along b. Ta moves furthest. So the crystal would probably distort at 0 K, unless zero-point motion prevents it. Heat can make such a structure stable, which harmonic phonons can't show. The interpolation between the waves goes down to 42i cm⁻¹, which may be its own error.", "The sums over the modes don't count as values, since they need every mode to be real. With every imaginary mode, which is 0.2% of all, taken as a real one of the same size, the sums over the zone give a mean frequency of 358 cm⁻¹, a zero-point energy of 66.5 meV per atom, and at 298 K an entropy of 20.4 and a heat capacity of 19.0 J/(K·mol of atoms).", "The dispersion's lines are in the reciprocal axes of the conventional cell, and run from Γ up to the wave that doubles the primitive cell. A point with * is interpolated, which is least sure for the lowest branches, and can make a real mode imaginary, or an imaginary one real. At ζ = 0 the longitudinal modes have their shift for that direction. A mode with * that lies below the lowest calculated one may be the interpolation's own error. Here the interpolation may well make the lowest modes too soft.", "The remaining notes are on the crystal's structure and ground state.", "The crystal lies 52 meV per atom above another structure of this formula, a measured one (COD 4329321) in space group P2/c."]}, "run_times": {"this_property": ["Our DFT code, r²SCAN single point, 32 runs: from 11 s (6 atoms, 256 k-points) to 50 s (12 atoms, 128 k-points) on 4 vCPUs, summing to 13 min.", "Our DFT code, r²SCAN single point, 12 runs (24 atoms, 64 k-points): 8 to 17 s each on 16 vCPUs (AMD EPYC), summing to 2.4 min.", "Our DFT code, r²SCAN DFPT permittivity and Born charges with their ground state (6 atoms, 128 k-points, further k-points of its own for the field's response): 22 s on 4 vCPUs (AMD EPYC).", "phonopy, phonon spectrum and thermal properties from given force constants (6 atoms): 2 s on 4 vCPUs (AMD EPYC).", "phonopy, phonon spectrum and thermal properties from given force constants (6 atoms): 8 s on 1 vCPU (Intel Xeon).", "phonopy, phonon density of states from given force constants (6 atoms): 3 s on 1 vCPU (Intel Xeon).", "phonopy, phonon dispersion from given force constants (6 atoms): 1 s on 1 vCPU (Intel Xeon).", "Together these used 91 vCPU-minutes."]}}